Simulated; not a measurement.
{"formula": "CrMnCoSi", "space_group": "F-43m", "property": "orbital make-up of the electronic states", "method": {"name": "r²SCAN, with Löwdin's projections of the states", "program": "our DFT code", "known_error": "In our tests on 61 crystals, our DFT code and VASP agreed within 0.05 eV on a centre and 1 point on a share nine times in ten, but another choice of orbitals often changes a share by 10 to 60% of itself, and typically moves a centre by 0.1 eV, or by 0.3 for an early metal's d and 0.7 for a metal's p."}, "notes": ["Our DFT code projects the states on free atoms' orbitals, made orthogonal by Löwdin's method, and our own script averages over energy, so counts and shares are approximate.", "A shell's centre is the mean energy of the middle 80% of its filled states, over all its element's atoms, and its marks are the means around their 10% and 90% points. Its count includes its share of the bonds, so a formally empty shell has one too.", "Energies are from the Fermi level, and states are counted down to −12 eV, or −17 for Cr 3d and Si 3p. A shell may have gaps between its marks, so its centre is a mean and needn't be a level. Weight in a distant band can pull a mark far out, and the centre too.", "Densities of states are of both spins, and are converged to about 5%, except beside narrow peaks and in dips. Those at the Fermi level are averaged over about 0.1 eV, so beside a steep edge they take in its tail.", "The rest of the states lies in shells that aren't named, such as most elements' outer s, or in no orbital, as between the atoms. Most metals' empty p shells aren't projected on, so their neighbours' counts and shares take in part of that weight.", "The remaining notes are on the crystal's structure and ground state.", "r²SCAN puts the magnetic metals Cr, Fe and Co too low in energy beside many of their compounds, so one that has been made can seem unstable, most of all where that element is among its competing phases.", "r²SCAN can give a metal moments that are too large, or that the real one lacks, and can choose the wrong order."], "values": {"filled_shells": {"Cr 3d": {"electrons_per_atom": 5.1, "centre_eV": -2.42, "lower_mark_eV": -5.3, "upper_mark_eV": -0.6}, "Mn 3d": {"electrons_per_atom": 6.0, "centre_eV": -2.36, "lower_mark_eV": -4.8, "upper_mark_eV": -0.8}, "Co 3d": {"electrons_per_atom": 7.9, "centre_eV": -2.5, "lower_mark_eV": -4.6, "upper_mark_eV": -1.0}, "Si 3p": {"electrons_per_atom": 3.1, "centre_eV": -4.81, "lower_mark_eV": -6.7, "upper_mark_eV": -2.1}}, "states_at_the_fermi_level_per_eV_per_atom": 0.29, "mean_states_per_eV_per_atom_in_ranges_from_the_fermi_level": {"−1.5 to 0 eV": 1.04, "−0.3 to 0 eV": 0.23, "0 to 0.3 eV": 0.3, "0 to 1.5 eV": 0.79}, "shares_at_the_fermi_level_percent": {"Cr 3d": 47, "Mn 3d": 33, "Si 3p": 6, "Co 3d": 5, "the rest": 8}, "states_at_the_fermi_level_per_eV_per_atom_of_its_element": {"Cr 3d": 0.56, "Mn 3d": 0.39, "Co 3d": 0.061, "Si 3p": 0.072}}, "structure": {"cell": {"a": 5.633}, "sites": [["Cr", "4a", 0, 0, 0], ["Mn", "4c", 0.25, 0.25, 0.25], ["Co", "4d", 0.75, 0.75, 0.75], ["Si", "4b", 0.5, 0.5, 0.5]], "relaxed_in": "r²SCAN", "starting_structure": "a calculated one from the Open Quantum Materials Database"}, "ground_state": {"method": "r²SCAN", "program": "our DFT code", "energy_above_hull_meV_per_atom": 116, "magnetic_order": "ferrimagnetic"}, "notes_on_the_results": {"notes": ["Within 1.5 eV of the Fermi level the density of states, per eV and atom and averaged over about 0.1 eV, is highest (2.31) at the lower end of that range. Within 1.5 eV of the Fermi level it is lowest (0.21) at −0.10 eV."]}, "run_times": {"this_property": ["Our DFT code, r²SCAN single point with density of states (4 atoms, 11×11×11 k-mesh, 20×20×20 k-mesh for the density of states, spin-polarised): 39 s on 4 vCPUs (AMD EPYC)."]}}